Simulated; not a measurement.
{"formula": "C9H9ClN2O2", "space_group": "P-1", "property": "Bader charges", "method": {"name": "r²SCAN+rVV10, with Bader's analysis of the density", "program": "our DFT code", "known_error": "In our tests on over 100 crystals, our DFT code's and VASP's mean charges of an element differed by 0.01 e in the median, and by about 0.3 e at most, in perchlorates, where our DFT code's match a calculation with all the electrons."}, "notes": ["Sites are numbered by element in the order of the structure's list, and are given only where an element's atoms differ by 0.05 e or more.", "A Bader charge is not an oxidation state: in a salt it's usually smaller, and in an alloy it also counts how the atoms share the space.", "Our own script averages the atoms' charges, and gives any maximum of the density on a bond between two like atoms of a non-metal or metalloid to those atoms.", "The remaining notes are on the crystal's structure and ground state.", "In a crystal of molecules, the gap in r²SCAN+rVV10 was typically 35 to 45% narrower than by G₀W₀ in our tests."], "structure": {"cell": {"a": 6.885, "b": 7.263, "c": 9.334, "alpha": 69.37, "beta": 88.15, "gamma": 88.46}, "sites": [["C", "2i", 0.0969, 0.0952, 0.2944], ["C", "2i", 0.1671, 0.1407, 0.1377], ["C", "2i", 0.1941, 0.3359, 0.042], ["C", "2i", 0.2257, -0.0003, 0.0725], ["C", "2i", 0.2408, 0.4341, 0.5665], ["C", "2i", 0.2623, 0.3843, 0.8927], ["C", "2i", 0.2847, 0.226, 0.8338], ["C", "2i", 0.341, 0.5815, 0.8211], ["C", "2i", 0.3738, 0.0965, 0.6328], ["H", "2i", 0.1002, 0.9387, 0.3691], ["H", "2i", 0.1388, 0.5144, 0.6149], ["H", "2i", 0.1694, 0.3898, 0.4815], ["H", "2i", 0.1707, 0.4502, 0.0908], ["H", "2i", 0.252, 0.0181, 0.6104], ["H", "2i", 0.2922, 0.6859, 0.8783], ["H", "2i", 0.3609, 0.5301, 0.5112], ["H", "2i", 0.4563, 0.1629, 0.5261], ["H", "2i", 0.4637, -0.0082, 0.7184], ["O", "2i", 0.0349, 0.2203, 0.3451], ["O", "2i", 0.4607, 0.6304, 0.7159], ["N", "2i", 0.2807, 0.0362, 0.9307], ["N", "2i", 0.307, 0.255, 0.6851], ["Cl", "2i", 0.2256, 0.751, 0.1879]], "relaxed_in": "r²SCAN+rVV10", "starting_structure": "a measured one from the Crystallography Open Database"}, "values": {"mean_charges_e": {"C": 0.5, "H": 0.07, "O": -1.19, "N": -1.29, "Cl": -0.22}, "charges_of_unlike_sites_e": {"C1": 0.99, "C2": 0.02, "C3": -0.04, "C4": 0.77, "C5": 0.32, "C6": -0.01, "C7": 1.13, "C8": 1.02, "C9": 0.31, "H1": 0.07, "H2": 0.07, "H3": 0.08, "H4": 0.11, "H5": 0.06, "H6": 0.06, "H7": 0.06, "H8": 0.08, "H9": 0.07}, "mean_basin_volumes_Å3": {"C": 8.6, "H": 5.8, "O": 17.5, "N": 12.8, "Cl": 27.5}}, "ground_state": {"method": "r²SCAN+rVV10", "program": "our DFT code", "energy_above_hull_meV_per_atom": 315, "magnetic_order": "none"}, "notes_on_the_results": {"notes": ["The remaining notes are on the crystal's structure and ground state.", "Its volume ends 7% smaller than in the measured structure from which it began. The calculation leaves out thermal and zero-point expansion."]}, "run_times": {"this_property": ["Our DFT code, r²SCAN+rVV10 single point with Bader charges (46 atoms, 96 k-points): 29 s on 16 vCPUs (Intel Xeon)."]}}